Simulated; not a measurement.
{"formula": "Sr2ZnAl3", "space_group": "Cm", "property": "electric field gradients and quadrupole couplings", "method": {"name": "r²SCAN", "program": "dft", "known_error": "In our tests on 74 crystals, 83 quadrupole couplings of various elements lay typically 10% from the measured ones, and within 25% four times in five, though small ones can be far off."}, "notes": ["The gradients are for atoms at rest. Vzz is the tensor's principal value of largest size. A coupling is the size of eQVzz/h, for the isotope's tabulated quadrupole moment Q (Stone, IAEA, INDC(NDS)-0833, 2021). A site's number counts its element's sites in the structure's order."], "caution": "Some of these results are doubtful; see the notes after them.", "values": {"sites": {"Sr1": {"Vzz_1e21_V_per_m2": 3.49, "asymmetry": 0.29, "isotope": "87Sr", "quadrupole_coupling_size_MHz": 25.7, "highest_NQR_line_MHz": 4.26}, "Sr2": {"Vzz_1e21_V_per_m2": 3.74, "asymmetry": 0.12, "isotope": "87Sr", "quadrupole_coupling_size_MHz": 27.6, "highest_NQR_line_MHz": 4.6}, "Zn": {"Vzz_1e21_V_per_m2": 2.31, "asymmetry": 0.26, "isotope": "67Zn", "quadrupole_coupling_size_MHz": 6.83, "highest_NQR_line_MHz": 2.02}, "Al1": {"Vzz_1e21_V_per_m2": 0.89, "asymmetry": 0.5, "Vzz_axis": "at 79° to its shortest bond (to Al)", "isotope": "27Al", "quadrupole_coupling_size_MHz": 3.14, "highest_NQR_line_MHz": 0.902}, "Al2": {"Vzz_1e21_V_per_m2": 0.78, "asymmetry": 0.38, "Vzz_axis": "at 78° to its shortest bond (to Al)", "isotope": "27Al", "quadrupole_coupling_size_MHz": 2.77, "highest_NQR_line_MHz": 0.811}, "Al3": {"Vzz_1e21_V_per_m2": 1.29, "asymmetry": 0.08, "Vzz_axis": "at 78° to its shortest bond (to Zn)", "isotope": "27Al", "quadrupole_coupling_size_MHz": 4.56, "highest_NQR_line_MHz": 1.37}}}, "structure": {"cell": {"a": 11.138, "b": 4.716, "c": 7.862, "beta": 134.24}, "sites": [["Sr", "2a", 0, 0, 0], ["Sr", "2a", 0.1045, 0, 0.6078], ["Zn", "2a", 0.3862, 0, 0.57], ["Al", "2a", 0.3915, 0, 0.2116], ["Al", "2a", 0.7121, 0, 0.0287], ["Al", "2a", 0.7172, 0, 0.3987]], "relaxed_in": "r²SCAN", "starting_structure": "a calculated one from the Alexandria database"}, "ground_state": {"method": "r²SCAN", "program": "dft", "energy_above_hull_meV_per_atom": 13, "magnetic_order": "none"}, "notes_on_the_results": {"notes": ["By Löwdin's projections, Al1's p orbital along the axis of Vzz holds 0.79 electrons, and the two across it 0.78 each on average; Al2's p orbital along the axis of Vzz holds 0.79 electrons, and the two across it 0.80 each on average; Al3's p orbital along the axis of Vzz holds 0.69 electrons, and the two across it 0.90 each on average. These counts move charge from anions to cations, so they compare only between sites with like neighbours, and to about 0.03 electron. In our tests such counts followed large changes of a gradient, but not always those of about 10%.", "At Sr1, Sr2 and Zn, a coarser mesh of k-points may change the gradient by up to a quarter, or by 0.04 × 10²¹ V/m² where it is small."]}, "run_times": {"this_property": ["r²SCAN single point with electric field gradients, 2 runs (6 atoms): 14 s (1,296 k-points) and 25 s (2,916 k-points) on 16 vCPUs (AMD EPYC).", "r²SCAN single point (6 atoms, 672 k-points): 39 s on 4 vCPUs (AMD EPYC).", "Together these used 13 vCPU-minutes."]}}